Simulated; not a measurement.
{"material": "P6₃/mmc Hf₂S(10-12) on I4/mcm Hf₂Si(001)", "family": "joints between two conductors", "design": {"substrate": "Hf2Si", "film": "Hf2S", "fit": 1}, "method": "One abrupt interface between two stoichiometric slabs in vacuum, at 0 K, with the film strained to the substrate. Indices are on the axes of each space group's standard setting. Each crystal was relaxed beforehand in r²SCAN+rVV10 in VASP. The learned potential PET-MAD ranked its faces and endings, and with D3 chose the arrangement, and but for magnetic metals and some other magnets set the film's thinning and inner displacements and each slab's far face, which DFT holds as they are. r²SCAN+rVV10 in our DFT code (PAW, 480 eV, dipole correction) relaxed up to 6 Å on each side of the interface, and the same atoms of each slab alone, for up to three pairs of endings. The values are those of the pair with the highest work of separation less the cost of its two cuts, which is the potential's less what the bare slabs gain in DFT.", "check_against_measurements": {"summary": "The works were compared with published values for 30 pairs. The 6 pairs of solid elements, whose values rest on estimated surface energies, were 0.27 J/m² off (root mean square), but the 24 of a metal on a carbide, nitride or boride, mostly measured as liquid drops and then raised by 28% (the median by which the solid metals' calculated surface energies exceed their liquids' measured surface tensions), were 1.3 J/m² too high on average, and their differences hardly beat predicting none (1.15 against 1.26 J/m²). The work functions of 41 faces, nearly all of elements, were 0.31 eV off, and 0.11 eV too low on average. Works between other compounds, and the distance, are unchecked. About a fifth of the library was added after this comparison: most of its magnets, ordered alloys and semimetals, every crystal of over 24 atoms, and those with Pr, Nd or a noble gas.", "properties": {"work of separation": {"bar": "missed, with an error in a change of 1.18 J/m², against a bar of 0.45 and 1.44 for predicting no change", "least_change_taken_as_resolved": "1.45 J/m²"}, "contact potential": {"bar": "missed, with an error in a change of 0.41 eV, against a bar of 0.30 and 0.82 for predicting no change", "least_change_taken_as_resolved": "0.45 eV"}}}, "warnings": ["Nothing tests how far the two crystals would react in time, or whether this interface could be grown. Other faces, endings or oxygen contents can give very different values."], "substrate": {"formula": "Hf2Si", "space_group": "I4/mcm", "lattice_lengths_A": [6.538, 6.538, 5.157], "face": "(001)", "cells_in_the_ending": 1, "outer_planes_before_relaxing": "Si₂, Hf₄ at 1.3 Å, Si₂ at 2.6 Å", "on_the_relaxed_bare_face": "each element's outermost atom lies at a depth of 0.0 Å for Si and 1.2 Å for Hf", "bare_work_function_eV": 4.84}, "film": {"formula": "Hf2S", "space_group": "P6_3/mmc", "lattice_lengths_A": [3.366, 3.366, 11.71], "face": "(10-12)", "cells_in_the_ending": 1, "outer_planes_before_relaxing": "Hf, Hf at 0.7 Å, Hf₂S₂ at 1.7 Å, Hf at 2.6 Å", "on_the_relaxed_bare_face": "each element's outermost atom lies at a depth of 0.0 Å for Hf and 1.3 Å for S", "note": "The lattice lengths are the unstrained crystal's, and the bare levels the strained film's.", "bare_work_function_eV": 4.0}, "fit": "2 cells of Hf₂S(10-12) on 2 of Hf₂Si(001), with [1-210] along [100], in 85.5 Å² and 120 atoms; the film is strained by +0.0% and −2.9% in the plane and +0.9% along its normal", "values": {"work_of_separation_J_per_m2": 3.29, "shortest_distance_across_A": 2.62, "contact_potential_eV": -0.84}, "standard_errors": {"work_of_separation_J_per_m2": 0.08, "contact_potential_eV": 0.25, "shortest_distance_across_A": 0.04}, "definitions": {"work_of_separation_J_per_m2": "The energy to part the interface into two relaxed slabs, with the film still strained.", "shortest_distance_across_A": "The shortest distance between an atom of the substrate and one of the film.", "contact_potential_eV": "The film's work function less the substrate's, on the bare faces that join.", "standard_errors": "Rough allowances for tied endings, a field in a slab, charge in r²SCAN's bands or a semimetal's gap on the k-mesh. They aren't statistical, and leave out the method's own error."}, "search": ["the learned potential PET-MAD, with D3's dispersion, relaxed 72 placings of 9 pairs of endings, and has a work of separation of 3.40 J/m² for this one", "Hf₂Si ends, before relaxing and in one cell of its face, in Si₂, Hf₄ at 1.3 Å, Si₂ at 2.6 Å", "Hf₂S ends, before relaxing and in one cell of its face, in Hf, Hf at 0.7 Å, Hf₂S₂ at 1.7 Å, Hf at 2.6 Å"], "other_endings": ["in the same DFT with Hf₂Si ending in Hf₄, Si₂ at 1.3 Å, Hf₄ at 2.6 Å, which ranks 0.01 J/m² behind: contact potential −0.35 eV and work of separation 3.28 J/m², with a bare work function of 4.34 eV for Hf₂Si and Hf–Hf nearest across (its joined cell's furthest atom, of Hf, moved 0.54 Å)", "in the same DFT with Hf₂Si ending in Hf₄, Si₂ at 1.3 Å, Hf₄ at 2.6 Å and Hf₂S ending in Hf, Hf₂S₂ at 1.0 Å, Hf at 1.9 Å, Hf at 2.6 Å, which ranks 0.12 J/m² behind: contact potential −0.79 eV and work of separation 3.13 J/m², with a bare work function of 4.34 eV for Hf₂Si, a bare work function of 3.56 eV for Hf₂S and S–Hf nearest across (its joined cell's furthest atom, of S, moved 0.46 Å)", "another pair of endings ties with the first, in this ranking or in the potential's alone, so its values could have come first"], "bonding": "shortest distance across 2.62 Å (Hf–Si, the film's atom first); contacts within 1.17 times their covalent radii and 0.7 Å of both atoms' shortest: Hf–Si 16.4 per nm² at 2.62–3.27 Å, Hf–Hf 10.5 per nm² at 2.80–3.51 Å", "structure": {"cell_A": [[6.538, 0.0, 0.0], [0.0, 13.076, 0.0], [0.0, 0.0, 38.4]], "symbols": "Hf Hf Hf Hf Si Si Hf Hf Hf Hf Si Si Hf Hf Hf Hf Si Si Hf Hf Hf Hf Si Si Hf Hf Hf Hf Si Si Hf Hf Hf Hf Si Si Hf Hf Hf Hf Si Si Hf Hf Hf Hf Si Si Hf Hf Hf Hf Si Si Hf Hf Hf Hf Si Si Hf S S Hf Hf Hf Hf S S Hf Hf Hf Hf S S Hf Hf Hf Hf S S Hf Hf Hf Hf S S Hf Hf Hf Hf S S Hf Hf Hf Hf S S Hf Hf Hf Hf S S Hf Hf Hf Hf S S Hf Hf Hf Hf S S Hf Hf Hf", "substrate_atoms": 60, "positions_from_the_learned_potential_A": [[2.21, 5.48, 6.92], [4.33, 1.06, 6.91], [1.06, 2.21, 6.91], [5.47, 4.33, 6.91], [3.27, 3.27, 8.13], [6.54, 0.0, 8.13], [5.51, 2.24, 9.39], [1.03, 4.3, 9.39], [4.3, 5.51, 9.39], [2.24, 1.03, 9.39], [0.0, 0.0, 10.7], [3.27, 3.27, 10.7], [2.25, 5.52, 12.0], [4.29, 1.02, 12.0], [1.02, 2.25, 12.0], [5.52, 4.29, 12.0], [3.28, 3.25, 13.3], [0.01, 0.03, 13.28], [5.53, 2.25, 14.63], [1.04, 4.26, 14.6], [4.28, 5.49, 14.58], [2.25, 1.05, 14.64], [0.01, 0.04, 15.92], [3.31, 3.26, 15.93], [2.21, 5.5, 17.16], [4.4, 1.13, 17.34], [1.21, 2.17, 17.4], [5.58, 4.24, 17.17], [3.38, 3.48, 18.61], [0.06, 12.98, 18.42], [2.21, 12.02, 6.92], [4.33, 7.6, 6.91], [1.06, 8.75, 6.91], [5.47, 10.87, 6.91], [3.27, 9.81, 8.13], [6.54, 6.54, 8.13], [5.51, 8.78, 9.39], [1.03, 10.83, 9.39], [4.3, 12.05, 9.39], [2.24, 7.56, 9.39], [0.0, 6.54, 10.7], [3.27, 9.81, 10.7], [2.25, 12.05, 12.0], [4.29, 7.56, 12.0], [1.02, 8.78, 12.0], [5.52, 10.83, 12.0], [3.26, 9.82, 13.25], [6.54, 6.51, 13.26], [5.5, 8.78, 14.53], [1.0, 10.85, 14.55], [4.3, 12.09, 14.56], [2.24, 7.54, 14.53], [6.53, 6.48, 15.82], [3.24, 9.83, 15.78], [2.29, 12.07, 17.06], [4.23, 7.56, 16.97], [0.95, 8.79, 16.99], [5.45, 10.85, 17.07], [3.2, 9.82, 18.29], [6.48, 6.44, 18.3], [6.41, 7.62, 31.34], [6.41, 12.19, 31.49], [1.51, 5.67, 31.44], [1.5, 10.18, 31.23], [4.77, 3.34, 30.34], [1.5, 0.27, 29.85], [4.77, 6.34, 28.84], [1.5, 10.94, 28.78], [6.4, 4.37, 28.69], [6.4, 8.91, 28.65], [6.4, 1.92, 27.84], [6.41, 12.06, 27.12], [6.4, 5.07, 26.2], [6.4, 9.63, 26.16], [1.5, 3.06, 26.09], [1.5, 7.62, 26.04], [4.77, 0.63, 25.14], [1.49, 10.74, 24.5], [4.79, 3.74, 23.46], [1.58, 8.3, 23.57], [6.4, 1.76, 23.41], [6.45, 6.28, 23.43], [6.35, 12.42, 22.56], [6.47, 9.45, 21.94], [6.32, 2.32, 20.49], [0.07, 6.93, 21.03], [1.44, 0.32, 20.87], [1.51, 4.85, 20.35], [4.67, 11.34, 19.94], [1.93, 7.83, 19.43], [3.14, 7.62, 31.34], [3.14, 12.19, 31.49], [4.77, 5.67, 31.44], [4.77, 10.18, 31.23], [1.5, 3.34, 30.34], [4.77, 0.27, 29.85], [1.5, 6.34, 28.84], [4.77, 10.94, 28.78], [3.13, 4.37, 28.69], [3.13, 8.91, 28.65], [3.13, 1.92, 27.84], [3.14, 12.06, 27.12], [3.13, 5.07, 26.2], [3.13, 9.63, 26.16], [4.77, 3.06, 26.09], [4.77, 7.62, 26.04], [1.5, 0.63, 25.14], [4.75, 10.75, 24.5], [1.49, 3.74, 23.47], [4.82, 8.32, 23.58], [3.12, 1.75, 23.47], [3.19, 6.27, 23.43], [3.06, 12.4, 22.55], [3.21, 9.47, 21.88], [3.01, 2.34, 20.93], [3.45, 6.98, 21.05], [4.67, 0.48, 20.94], [4.82, 5.01, 20.4], [1.28, 10.99, 19.83], [5.23, 8.5, 19.49]], "relaxed_positions_A": [[2.21, 5.48, 6.92], [4.33, 1.06, 6.91], [1.06, 2.21, 6.91], [5.47, 4.33, 6.91], [3.27, 3.27, 8.13], [6.54, 0.0, 8.13], [5.51, 2.24, 9.39], [1.03, 4.3, 9.39], [4.3, 5.51, 9.39], [2.24, 1.03, 9.39], [0.0, 0.0, 10.7], [3.27, 3.27, 10.7], [2.25, 5.52, 12.0], [4.29, 1.02, 12.0], [1.02, 2.25, 12.0], [5.52, 4.29, 12.0], [3.28, 3.25, 13.3], [0.0, 0.03, 13.28], [5.52, 2.24, 14.65], [1.05, 4.27, 14.6], [4.28, 5.48, 14.59], [2.25, 1.06, 14.66], [0.01, 0.03, 15.91], [3.29, 3.27, 15.94], [2.22, 5.52, 17.15], [4.37, 1.09, 17.3], [1.16, 2.2, 17.4], [5.57, 4.26, 17.18], [3.31, 3.47, 18.58], [0.05, 12.99, 18.41], [2.21, 12.02, 6.92], [4.33, 7.6, 6.91], [1.06, 8.75, 6.91], [5.47, 10.87, 6.91], [3.27, 9.81, 8.13], [6.54, 6.54, 8.13], [5.51, 8.78, 9.39], [1.03, 10.83, 9.39], [4.3, 12.05, 9.39], [2.24, 7.56, 9.39], [0.0, 6.54, 10.7], [3.27, 9.81, 10.7], [2.25, 12.05, 12.0], [4.29, 7.56, 12.0], [1.02, 8.78, 12.0], [5.52, 10.83, 12.0], [3.26, 9.82, 13.26], [6.53, 6.51, 13.26], [5.5, 8.77, 14.54], [1.01, 10.86, 14.55], [4.3, 12.08, 14.57], [2.23, 7.55, 14.52], [6.53, 6.49, 15.81], [3.25, 9.82, 15.79], [2.29, 12.05, 17.04], [4.24, 7.55, 16.98], [0.95, 8.8, 17.0], [5.45, 10.85, 17.08], [3.23, 9.81, 18.3], [6.48, 6.46, 18.26], [6.42, 7.6, 31.36], [6.42, 12.17, 31.51], [1.52, 5.65, 31.46], [1.52, 10.16, 31.25], [4.78, 3.31, 30.36], [1.52, 0.25, 29.87], [4.78, 6.32, 28.86], [1.51, 10.92, 28.8], [6.42, 4.35, 28.71], [6.42, 8.89, 28.67], [6.42, 1.9, 27.86], [6.42, 12.04, 27.14], [6.42, 5.05, 26.22], [6.42, 9.61, 26.17], [1.51, 3.04, 26.11], [1.51, 7.6, 26.06], [4.78, 0.61, 25.16], [1.5, 10.73, 24.51], [4.8, 3.72, 23.47], [1.59, 8.28, 23.58], [6.41, 1.75, 23.39], [6.47, 6.24, 23.43], [6.37, 12.38, 22.57], [6.49, 9.41, 21.95], [6.35, 2.3, 20.63], [0.08, 6.89, 21.01], [1.45, 0.29, 20.91], [1.42, 4.78, 20.23], [4.71, 11.31, 19.97], [1.93, 7.82, 19.43], [3.15, 7.6, 31.36], [3.15, 12.17, 31.51], [4.79, 5.65, 31.46], [4.79, 10.16, 31.25], [1.51, 3.31, 30.36], [4.79, 0.25, 29.87], [1.51, 6.32, 28.86], [4.78, 10.92, 28.8], [3.15, 4.35, 28.71], [3.15, 8.89, 28.67], [3.15, 1.9, 27.86], [3.15, 12.04, 27.14], [3.15, 5.05, 26.22], [3.15, 9.61, 26.17], [4.78, 3.04, 26.11], [4.78, 7.6, 26.06], [1.51, 0.61, 25.16], [4.77, 10.74, 24.51], [1.52, 3.73, 23.48], [4.84, 8.29, 23.6], [3.14, 1.75, 23.47], [3.2, 6.24, 23.41], [3.07, 12.39, 22.58], [3.23, 9.47, 21.91], [3.02, 2.31, 20.91], [3.51, 7.04, 21.03], [4.69, 0.45, 20.97], [4.77, 4.99, 20.37], [1.29, 10.99, 19.83], [5.25, 8.48, 19.5]], "largest_force_eV_per_A": 0.066}, "run_times": ["structure search with the learned potential PET-MAD and D3 (120 atoms): 324 s on 16 vCPUs (AMD EPYC).", "r²SCAN+rVV10 relaxation of a slab in our DFT code, 8 runs (60 to 120 atoms): 163 to 5,413 s each on 16 vCPUs (Intel Xeon).", "r²SCAN+rVV10 single point of a slab in our DFT code, 3 runs (120 atoms): 277 to 741 s each on 60 vCPUs (AMD EPYC, Intel Xeon).", "r²SCAN+rVV10 single point of a slab in our DFT code, 4 runs (60 atoms): 162 to 210 s each on 16 vCPUs (Intel Xeon)."]}